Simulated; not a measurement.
{"formula": "Pd5AuP", "space_group": "P4/mmm", "property": "Bader charges", "method": {"name": "r²SCAN, with Bader's analysis of the density", "program": "our DFT code", "known_error": "In our tests on over 100 crystals, our DFT code's and VASP's mean charges of an element differed by 0.01 e in the median, and by about 0.3 e at most, in perchlorates, where our DFT code's match a calculation with all the electrons."}, "notes": ["A Bader charge is not an oxidation state: in a salt it's usually smaller, and in an alloy it also counts how the atoms share the space.", "Our own script averages the atoms' charges, and gives any maximum of the density on a bond between two like atoms of a non-metal or metalloid to those atoms.", "Electrons between the atoms, as in an electride, count as an atom's unless the density has a maximum there.", "The values leave out spin–orbit coupling."], "structure": {"cell": {"a": 3.928, "c": 6.966}, "sites": [["Pd", "1a", 0, 0, 0], ["Pd", "4i", 0, 0.5, 0.3011], ["Au", "1c", 0.5, 0.5, 0], ["P", "1d", 0.5, 0.5, 0.5]], "relaxed_in": "r²SCAN", "starting_structure": "a calculated one from the Alexandria database"}, "values": {"mean_charges_e": {"Pd": 0.01, "Au": -0.23, "P": 0.16}, "mean_basin_volumes_Å3": {"Pd": 15.5, "Au": 17.9, "P": 11.9}}, "ground_state": {"method": "r²SCAN", "program": "our DFT code", "energy_above_hull_meV_per_atom": 13, "magnetic_order": "none"}, "notes_on_the_results": {"notes": ["The remaining notes are on the crystal's structure and ground state.", "The crystal lies 13 meV per atom above another structure of this formula, one built by analogy in space group P4/mmm too but with its atoms arranged differently."]}, "run_times": {"this_property": ["Our DFT code, r²SCAN single point with Bader charges (7 atoms, 810 k-points): 21 s on 4 vCPUs (AMD EPYC)."]}}